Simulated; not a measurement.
{"formula": "Ba3WN4", "space_group": "Pnma", "property": "orbital make-up of the electronic states", "method": {"name": "r²SCAN, with Löwdin's projections of the states", "program": "our DFT code", "known_error": "In our tests on 61 crystals, our DFT code and VASP agreed within 0.05 eV on a centre and 1 point on a share nine times in ten, but another choice of orbitals often changes a share by 10 to 60% of itself, and typically moves a centre by 0.1 eV, or by 0.3 for an early metal's d and 0.7 for a metal's p."}, "notes": ["Our DFT code projects the states on free atoms' orbitals, made orthogonal by Löwdin's method, and our own script averages over energy, so counts and shares are approximate.", "A shell's centre is the mean energy of the middle 80% of its filled states, over all its element's atoms, and its marks are the means around their 10% and 90% points. Its count includes its share of the bonds, so a formally empty shell has one too.", "What a shell has below the lowest energy that is counted, as in the 2s bands of N, O and F, is left out, so its count can be short.", "Energies are from the valence-band top, and states are counted down to −12 eV, or −17 for Ba 5p. A shell may have gaps between its marks, so its centre is a mean and needn't be a level. Weight in a distant band can pull a mark far out, and the centre too.", "The shares of the highest filled and the lowest empty state are means over any states that are degenerate with them. Those within 0.3 eV can differ, since a flatter band nearby can outweigh that state.", "The rest of the states lies in shells that aren't named, such as most elements' outer s, or in no orbital, as between the atoms. Most metals' empty p shells aren't projected on, so their neighbours' counts and shares take in part of that weight.", "The empty d shell of Ba is projected on for the shares, and not for the counts.", "The d shell of Ba is wide enough to take in part of the neighbours' states, so its weight in the filled states can be too high.", "These states are calculated without spin–orbit coupling, which would split Ba 5p and W 5d.", "The remaining notes are on the crystal's structure and ground state.", "The gap in r²SCAN is typically 20 to 30% too narrow, by our tests."], "values": {"filled_shells": {"Ba 5p": {"electrons_per_atom": 5.9, "centre_eV": -12.19, "lower_mark_eV": -13.7, "upper_mark_eV": -11.2}, "W 5d": {"electrons_per_atom": 3.9, "centre_eV": -3.02, "lower_mark_eV": -6.2, "upper_mark_eV": -2.6}, "N 2p": {"electrons_per_atom": 4.4, "centre_eV": -1.67, "lower_mark_eV": -3.2, "upper_mark_eV": -0.4}}, "shares_within_0.3_eV_of_the_valence_band_top_percent": {"N 2p": 88, "Ba 5d": 6, "W 5d": 1, "the rest": 5}, "shares_within_0.3_eV_of_the_conduction_band_bottom_percent": {"Ba 5d": 73, "W 5d": 13, "N 2p": 8, "the rest": 7}, "shares_of_the_highest_filled_state_percent": {"N 2p": 91, "Ba 5d": 4, "the rest": 5}, "shares_of_the_lowest_empty_state_percent": {"Ba 5d": 74, "W 5d": 14, "N 2p": 7, "the rest": 5}}, "structure": {"cell": {"a": 8.135, "b": 9.12, "c": 8.574}, "sites": [["Ba", "4c", 0.1744, 0.25, 0.0331], ["Ba", "8d", 0.0403, 0.5296, 0.2748], ["W", "4c", 0.2218, 0.25, 0.5136], ["N", "4c", 0.0055, 0.25, 0.4382], ["N", "4c", 0.2147, 0.25, 0.7337], ["N", "8d", 0.1735, 0.5766, 0.9532]], "relaxed_in": "r²SCAN", "starting_structure": "a calculated one from the Alexandria database"}, "ground_state": {"method": "r²SCAN", "program": "our DFT code", "energy_above_hull_meV_per_atom": 28, "magnetic_order": "none"}, "notes_on_the_results": {"notes": ["The highest energy at which Ba 5p holds most of the states is −10.94 eV, and the next band begins 7.45 eV above that.", "The remaining notes are on the crystal's structure and ground state.", "The crystal lies 28 meV per atom above another structure of this formula, one from the Materials Project in space group Pbca."]}, "run_times": {"this_property": ["Our DFT code, r²SCAN single point with density of states, 2 runs (32 atoms, 3×3×3 k-mesh, 294-point k-mesh for the density of states): 87 s to 2.0 min each on 16 vCPUs (Intel Xeon).", "Of these, the runs added for the analysis of the shells (methods run: r²SCAN) used 23 vCPU-minutes.", "Of these, the runs added for the analysis of the band edges (methods run: r²SCAN) used 32 vCPU-minutes.", "A calculation may also rest on runs that weren't added for it."]}}